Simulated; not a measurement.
{"material": "amorphous B₅₄Si₄₆ oxynitride with 25% N", "nominal_atomic_percent": {"B": 21.28, "N": 15.15, "O": 45.45, "Si": 18.13}, "how_its_cells_were_made": "The learned potential PET-MAD-S 1.6 cooled 6 melts of about 99 atoms (starting temperature 3500 to 4400 K) at 96 to 120 K/ps, with its pressure corrected to DFT's, to 45% of their starting temperature, and then to 300 K in a few ps. VASP, in r²SCAN+rVV10 without spin, then relaxed each glass's atoms and volume at 0 K. Springs kept the hot anions from pairing. So fast a quench leaves more disorder than a real glass has, and the composition may really crystallise or unmix.", "caution": "Some of these results are doubtful; see the notes after them.", "cell": "Number 2 of 6. One cell's values scatter about the glass's.", "atoms_in_the_cell": {"B": 21, "N": 15, "O": 45, "Si": 18}, "structure": {"method": "A learned potential's quench, last relaxed in r²SCAN+rVV10 by our DFT code.", "cubic_cell_side_angstrom": 10.679, "positions_angstrom": {"B": [[0.5, 2.98, 8.81], [0.55, 0.1, 5.89], [10.2, 3.7, 2.7], [4.79, 2.92, 6.57], [0.2, 5.59, 4.24], [6.49, 10.4, 9.67], [7.94, 8.33, 10.21], [1.34, 7.99, 1.93], [6.29, 7.37, 5.78], [9.83, 4.16, 0.09], [8.44, 8.09, 4.84], [5.36, 0.68, 5.43], [8.46, 6.33, 0.43], [0.75, 1.21, 7.41], [2.52, 7.5, 10.5], [3.39, 4.82, 7.44], [8.55, 0.11, 0.2], [5.47, 9.46, 4.06], [10.11, 7.75, 3.25], [2.62, 0.58, 0.71], [10.57, 8.65, 6.08]], "N": [[0.92, 1.62, 8.78], [9.63, 3.47, 1.37], [10.25, 0.52, 6.9], [7.48, 2.56, 3.15], [1.64, 0.99, 6.32], [0.6, 9.57, 5.13], [9.13, 8.37, 6.08], [9.89, 2.53, 3.53], [8.42, 7.74, 8.88], [7.6, 9.81, 10.34], [3.64, 6.09, 3.12], [9.13, 5.38, 10.36], [7.88, 7.46, 0.65], [4.51, 1.58, 6.0], [5.99, 10.4, 4.81]], "O": [[6.59, 7.92, 6.98], [9.55, 0.55, 10.08], [4.14, 2.86, 9.89], [5.66, 4.44, 2.23], [2.0, 8.89, 2.73], [1.9, 7.2, 0.99], [0.06, 3.64, 9.9], [1.81, 7.27, 9.34], [4.94, 8.48, 3.46], [7.22, 7.47, 4.77], [6.03, 3.34, 6.91], [3.07, 10.51, 4.5], [3.67, 3.69, 6.68], [0.69, 9.61, 9.27], [7.92, 5.01, 7.9], [2.87, 7.94, 4.98], [5.48, 9.61, 9.16], [4.22, 5.19, 8.46], [8.29, 2.27, 7.76], [2.44, 2.33, 4.18], [1.25, 0.55, 0.59], [3.69, 8.2, 10.48], [8.26, 3.8, 5.59], [8.97, 8.36, 3.61], [5.95, 2.05, 1.1], [10.31, 5.95, 7.85], [6.34, 1.1, 9.48], [0.7, 8.19, 7.09], [3.1, 3.72, 1.97], [4.81, 2.27, 3.39], [0.03, 4.92, 3.06], [3.46, 0.1, 10.41], [5.09, 6.8, 5.5], [4.18, 5.39, 0.36], [10.65, 7.93, 2.03], [8.48, 0.72, 1.43], [3.01, 9.29, 8.19], [0.07, 6.96, 4.21], [0.51, 3.55, 7.55], [6.24, 3.9, 9.87], [8.2, 1.22, 5.41], [2.23, 5.49, 7.22], [3.12, 1.09, 1.85], [0.4, 4.97, 5.42], [7.81, 10.23, 7.51]], "Si": [[0.69, 5.06, 7.0], [3.29, 2.37, 2.8], [8.48, 2.58, 4.53], [3.93, 9.49, 9.53], [4.1, 7.15, 4.22], [4.13, 5.04, 1.99], [8.83, 2.15, 2.14], [7.63, 3.63, 7.1], [5.99, 2.88, 2.49], [8.94, 6.04, 8.7], [2.9, 1.25, 5.29], [5.69, 2.36, 10.23], [0.46, 0.4, 9.87], [8.61, 0.86, 6.95], [2.1, 9.2, 4.33], [4.66, 4.46, 9.82], [8.02, 8.59, 7.42], [1.56, 8.56, 8.39]]}}, "density": {"method": "The volume that VASP's r²SCAN+rVV10 gave after the learned potential's quench.", "known_error": "It was 4% from the measured density (root mean square) in 45 oxide glasses and dense films.", "g_per_cm3": 2.27}, "thermal_conductivity": {"method": "Calculated by the harmonic theory of Allen and Feldman, in r²SCAN+rVV10 without spin, by our plane-wave PAW DFT code. That relaxed the cell's atoms again at its volume, to 0.003 eV/Å, and found its force constants by perturbation theory, at 500 eV and Γ. They were interpolated to 4×4×4 wavevectors, with the long-ranged forces of the Born charges. A mode's diffusivity sums its couplings to the others by the heat flux, and we gave that sum's delta function a Gaussian's standard deviation of 1.9 meV, which is four spacings of the lower half of the modes. The modes have Bose–Einstein statistics, and the structure is frozen at every temperature. Anharmonicity, the long free paths of sound waves, any electrons' heat and a film's interfaces are left out.", "known_error": "It usually reads low, and it failed its check on films. For about 55 bulk oxide glasses at room temperature, it gave a median 0.8 of the measured value, and 0.65 to 1.1 for eight in ten. About a quarter of those were measured as diffusivities, which we multiplied by our own heat capacities. For 19 oxide and nitride films the median was 0.8 too, but that range was 0.5 to 1.6, and it predicted the changes between one laboratory's films no better than assuming none. In–Zn and In–Ga–Zn oxides read 0.45 to 0.75, and no oxide of Hf or Zr could be checked. Other temperatures are nearly unchecked, and the cold values can be much lower still, as Si₃N₄'s was at 100 K.", "at_300_k_w_per_m_k": 0.784, "along_x_y_and_z_at_300_k_w_per_m_k": [0.726, 0.827, 0.8], "by_temperature_w_per_m_k": {"100 K": 0.35, "150 K": 0.501, "200 K": 0.618, "250 K": 0.71, "300 K": 0.784, "400 K": 0.894, "500 K": 0.969, "600 K": 1.02}}, "dielectric_response": {"method": "Perturbation theory in r²SCAN+rVV10 by our DFT code, on a shifted 2×2×2 mesh, with the ions' part from the harmonic modes at Γ. One soft mode can dominate that part in a cell.", "known_error": "These weren't themselves checked against measurements. In 356 oxide cells both constants were a median 2% above those of a method in VASP, whose static constant erred by about 25% against measured oxides. That one was 1.6 to 1.8 times too high for five of nine films with much La or Zr, and only 0.4 to 0.6 of the four highest measured constants, those of Nb₂O₅, SrTa₂O₆, LaLuO₃ and a bismuth borate.", "electronic_dielectric_constant": 2.57, "static_dielectric_constant": 4.38, "mean_born_charges_e": {"B": 2.17, "N": -1.91, "O": -1.65, "Si": 3.2}}, "notes_on_the_results": {"caution": ["In this cell, as last relaxed in r²SCAN+rVV10 by our DFT code, boron has only two neighbours within 2 Å at 3 of 21 sites. The learned potential's fast quench often leaves such atoms, which a real glass needn't have. In r²SCAN+rVV10, cells with them typically have a harmonic mode at 1,800 to 2,100 cm⁻¹, which cells without them lack."]}, "run_times": ["r²SCAN+rVV10 relaxation, perturbation theory with a field and Allen–Feldman sums in our DFT code (99 atoms): 331 s on 16 vCPUs (AMD EPYC)."]}